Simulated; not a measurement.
{"formula": "K2Te", "space_group": "Fm-3m", "property": "self-trapping of a carrier as a small polaron", "of": {"carrier": "electron"}, "method": {"name": "r²SCAN+rVV10 supercell at one k-point, searched from several distortions in PBEsol, with the carrier's self-interaction avoided by taking its energy from an orbital of the distorted, neutral cell and its forces from a run with a twentieth of it", "program": "VASP 6.6.1, with our DFT code for the permittivities", "known_error": "In 34 cases in oxides and halides, of which only three were free holes, it agreed with measurement on whether a carrier traps itself."}, "notes": ["A starting distortion around a single atom was calculated for K, and for no other element.", "The values leave out spin–orbit coupling.", "The remaining notes are on the crystal's structure and ground state.", "The gap in r²SCAN+rVV10 is typically 20 to 30% too narrow, by our tests.", "With spin–orbit coupling a gap in r²SCAN+rVV10 is usually too narrow, so it needn't be nearer the real one than the gap without."], "caution": "Some of these results are doubtful; see the notes after them.", "values": {"trapping_energy_eV": 0.0}, "structure": {"cell": {"a": 8.12}, "sites": [["K", "8c", 0.25, 0.25, 0.25], ["Te", "4a", 0, 0, 0]], "relaxed_in": "r²SCAN+rVV10", "starting_structure": "a measured one from the Crystallography Open Database"}, "ground_state": {"method": "r²SCAN+rVV10", "program": "our DFT code", "energy_above_hull_meV_per_atom": 0, "magnetic_order": "none"}, "notes_on_the_results": {"notes": ["The supercell has 48 atoms, and its images lie 14.1 Å apart. In that cell, at one mean-value k-point, away from Γ, VASP relaxed two starting distortions with PBEsol, in which none bound the electron, and then the likeliest of them with r²SCAN+rVV10. In r²SCAN+rVV10, at that k-point, the undistorted cell's lowest empty orbital is 67% on K and 33% on Te, counting only what lies within spheres about the atoms, which would miss much of it if it is s-like.", "No self-trapped electron was found. From the likeliest starting structure it spread too far to count as localised in both functionals, even when the forces that it exerts on the atoms were artificially increased. So the trapping energy is given as 0. A large polaron, wider than the cell, isn't ruled out.", "Another form of this crystal is 1 meV per atom lower, so this one may be unstable to a distortion that this supercell can't hold."]}, "run_times": {"this_property": ["Our DFT code, r²SCAN single point, 2 runs (3 atoms): 4 s (4×4×4 k-mesh) and 4 s (7×7×7 k-mesh) on 4 vCPUs (AMD EPYC).", "Our DFT code, r²SCAN single point with band energies, 2 runs (3 atoms, 4×4×4 k-mesh): 3 s (bands at 12 k-points) and 4 s (bands at 33 k-points) on 4 vCPUs (AMD EPYC).", "Our DFT code, r²SCAN DFPT Γ-point phonons, permittivity and Born charges with their ground state (3 atoms, 5×5×5 k-mesh, further k-points of its own for the field's response): 17 s on 4 vCPUs (AMD EPYC)."]}}